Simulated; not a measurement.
{"formula": "Sr4Fe6O13", "space_group": "Iba2", "property": "Bader charges", "method": {"name": "r²SCAN+U (U = 2.5 eV on Fe), with Bader's analysis of the density", "program": "our DFT code", "known_error": "In our tests on over 100 crystals, our DFT code's and VASP's mean charges of an element differed by 0.01 e in the median, and by about 0.3 e at most, in perchlorates, where our DFT code's match a calculation with all the electrons."}, "notes": ["Sites are numbered by element in the order of the structure's list, and are given only where an element's atoms differ by 0.05 e or more.", "A Bader charge is not an oxidation state: in a salt it's usually smaller, and in an alloy it also counts how the atoms share the space.", "Our own script averages the atoms' charges, and gives any maximum of the density on a bond between two like atoms of a non-metal or metalloid to those atoms.", "The remaining notes are on the crystal's structure and ground state.", "In our tests on oxides, the gap in r²SCAN with a U missed measured ones by 0.5 eV on average, and was about as often too wide as too narrow.", "r²SCAN+U can choose the wrong magnetic order, or give one to a crystal that really has none."], "values": {"mean_charges_e": {"Sr": 1.61, "Fe": 1.83, "O": -1.34}, "charges_of_unlike_sites_e": {"O1": -1.32, "O2": -1.36, "O3": -1.3, "O4": -1.34, "O5": -1.35, "O6": -1.32, "O7": -1.37}, "mean_basin_volumes_Å3": {"Sr": 16.0, "Fe": 8.5, "O": 13.6}}, "structure": {"cell": {"a": 10.945, "b": 19.774, "c": 5.384}, "sites": [["Sr", "8c", 0.1237, 0.1556, 0], ["Sr", "8c", 0.1309, 0.3374, 0.0085], ["Fe", "8c", 0.1036, 0.4519, 0.4936], ["Fe", "8c", 0.123, 0.2555, 0.5078], ["Fe", "8c", 0.1293, 0.0334, 0.4236], ["O", "4a", 0, 0, 0.1951], ["O", "8c", 0.0035, 0.2419, 0.2514], ["O", "8c", 0.0755, 0.4539, 0.1392], ["O", "8c", 0.1144, 0.3563, 0.524], ["O", "8c", 0.1303, 0.1242, 0.5003], ["O", "8c", 0.2234, 0.036, 0.0975], ["O", "8c", 0.2475, 0.2466, 0.7612]], "relaxed_in": "r²SCAN+U (U = 2.5 eV on Fe)", "starting_structure": "a calculated one from the Materials Project"}, "ground_state": {"method": "r²SCAN+U", "program": "our DFT code", "energy_above_hull_meV_per_atom": 26, "magnetic_order": "antiferromagnetic"}, "run_times": {"this_property": ["Our DFT code, r²SCAN+U single point with Bader charges (92 atoms, 32 k-points, spin-polarised): 11 min on 16 vCPUs (AMD EPYC)."]}}